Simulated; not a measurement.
{"formula": "Ba2Pd4Zn3Sn", "space_group": "P-4m2", "property": "Mössbauer parameters", "of": {"nucleus": "119Sn"}, "method": {"name": "r²SCAN", "program": "dft", "known_error": "In our tests its isomer shifts missed 27 measured ones by 0.12 mm/s on average, and its splittings were typically a quarter off, and too large for tin(II)."}, "notes": ["The parameters are for atoms at rest. Velocities are for the γ ray of 23.87 keV. The splitting has the sign of eQVzz, for the excited level's tabulated quadrupole moment Q of −132 mb (Stone, IAEA, INDC(NDS)-0833, 2021).", "The isomer shift is against CaSnO₃ or SnO₂, from the density at the nucleus by a straight line that is fitted to the measured shifts of 27 sites. How well it ranks similar crystals hasn't been tested.", "Spin–orbit coupling is left out, which can move the gradients at and beside Sn. In our tests it moved some heavy elements' by next to nothing, and Bi's in Bi₂Se₃ by over half."], "values": {"sites": {"Sn": {"isomer_shift_mm_per_s": 1.97, "quadrupole_splitting_mm_per_s": 0.75, "Vzz_1e21_V_per_m2": -9.02, "asymmetry": 0, "Vzz_axis": "along c"}}}, "structure": {"cell": {"a": 4.524, "c": 10.669}, "sites": [["Ba", "2g", 0, 0.5, 0.2367], ["Pd", "1a", 0, 0, 0], ["Pd", "1b", 0.5, 0.5, 0], ["Pd", "2g", 0, 0.5, 0.6324], ["Zn", "1c", 0.5, 0.5, 0.5], ["Zn", "2g", 0, 0.5, 0.8809], ["Sn", "1d", 0, 0, 0.5]], "relaxed_in": "r²SCAN", "starting_structure": "a calculated one from the Alexandria database"}, "ground_state": {"method": "r²SCAN", "program": "dft", "energy_above_hull_meV_per_atom": 108, "magnetic_order": "none"}, "notes_on_the_results": {"notes": ["By Löwdin's projections, Sn's valence shell holds 1.47 s and 2.92 p electrons, of which the p orbital along the axis of Vzz holds 0.98 electrons, and the two across it 0.97 each on average. These counts move charge from anions to cations, so they compare only between sites with like neighbours, and to about 0.03 electron. In our tests an imbalance of under 0.2 electron followed the gradient poorly. In a few test crystals an s electron was worth about +3.6 mm/s of shift, and a p electron −0.4."]}, "run_times": {"this_property": ["r²SCAN single point with electric field gradients (10 atoms, 1,800 k-points): 34 s on 16 vCPUs (AMD EPYC).", "r²SCAN single point with electric field gradients (10 atoms, 800 k-points): 47 s on 4 vCPUs (AMD EPYC).", "r²SCAN single point (10 atoms, 384 k-points): 27 s on 4 vCPUs (AMD EPYC).", "Together these used 14 vCPU-minutes."]}}